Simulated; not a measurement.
{"material": "amorphous SiO₂/largely crystalline HfO₂ with an oxide layer of 50% Ca and 50% Sm", "family": "dipole layers between amorphous silica and largely crystalline hafnia", "design": {"dopant": "Sm", "codopant": "Ca", "share": 50}, "added_cations_1e14_per_cm2": {"Ca": 3.63, "Sm": 3.63}, "method": "Learned potentials made this structure. NEP89 quenched the two films, and PET-MAD relaxed them, and then, with every mass set to 25 u, melted the middle of the stack at 5000 K, held it at 3200 K for 4.5 ps, cooled it to 1400 K in 9 ps and then to 100 K, and relaxed it. r²SCAN in our DFT code at 500 eV (PAW, Γ point, dipole correction) then relaxed it for up to 12 steps, towards 0.12 eV/Å. Atoms tagged 0 stayed where the potentials put them, and those tagged 2 moved as one body. The undoped stacks' and crystalline oxides' values were calculated beforehand in our DFT code, with the same PAW files. A threshold shift is the vacuum step of a blank, which is the same stack with a layer of HfO₂, less this stack's. The learned potential is poor for open 4f shells, so it melted Y in place of Sm, and only the DFT relaxation tells the two apart. There Sm is trivalent, with its 4f electrons held in the core, so their levels are left out of the gap.", "check_against_measurements": "This method missed its check: for six elements, differences between mean shifts were 0.32 V off, where 0.25 was allowed and predicting no change gives 0.44. That supports a large change's direction, and not its size. The other quantities are unchecked. No measured shift was compared for Ca. No measured shift was compared for Sm.", "limits": "There is no silicon channel, gate metal or fixed charge, and the layer was put at the interface by hand. The potentials have no explicit long-range electrostatics. PET-MAD's energies favour large dipoles more than r²SCAN's do, so it probably exaggerates differences between layers. The slab's free faces can set its gap. The melt's height is fixed by an assumed volume for each oxide, which the added thickness mostly repeats.", "note": "This is one small glass. Its step scatters from glass to glass by 0.6 to 1.2 V, depending on the layer, so only the mean of many is a prediction. A state's shares are as our DFT code divides it among the atoms, and another division would give other shares.", "caution": "Some of these results are doubtful; see the notes after them.", "zero_of_the_shifts": "The blank only adds HfO₂ to HfO₂, which should shift nothing, yet its vacuum step lies 0.26 ± 0.05 V from that of the stack with no layer, for an unknown cause. So the zero of these shifts is unsure by about that much, and those from the blank were mostly more negative than the measured ones.", "threshold_shift_of_all_cells_V": {"mean": -0.645, "standard_error": 0.078, "cells": 128, "mean_from_the_stack_with_no_layer": -0.38}, "r2SCAN": {"vacuum_step_hafnia_less_silica_eV": -2.12, "slab_gap_eV": 3.786, "highest_filled_state_shares": {"O": 0.96, "Si": 0.01, "Hf": 0.01, "Ca": 0.01, "Sm": 0.01}, "lowest_empty_state_shares": {"O": 0.4, "Si": 0.0, "Hf": 0.6, "Ca": 0.0, "Sm": 0.0}, "threshold_shift_V": 1.154, "largest_force_left_eV_per_angstrom": 0.1, "dopants": {"Ca": {"effective_coordination_number": 5.23, "oxygen_bond_angstrom": 2.37, "share_of_its_oxygens_on_Si": 0.55, "share_of_its_oxygens_on_Hf": 0.5}, "Sm": {"effective_coordination_number": 5.43, "oxygen_bond_angstrom": 2.331, "share_of_its_oxygens_on_Si": 0.52, "share_of_its_oxygens_on_Hf": 0.57}}, "Si_O_Si_bridges": 42, "oxygens_on_one_Si": 12, "O_O_bonds": 0}, "HSE06_on_that_structure": {"vacuum_step_hafnia_less_silica_eV": -2.288, "slab_gap_eV": 4.73}, "structure_from_the_learned_potentials": {"cell_angstrom": [10.5, 10.5, 29.0], "elements": "O Si Si Si O O O Si O O O O O O O Si O O Si Si O O Si O O Si O O Si O Si O Si O Si O O O Si O O O O O Si Si O O O Si O O O O Si O O Si O O O O O Si O Si O Si Si Si O O O O Hf O O O Hf Hf O Hf O Hf Hf O O Hf O O O O Hf O O O O Hf Hf O O O Hf O O Hf O O O O Hf O Hf Hf O O Hf Hf Hf O O O O O O O O O Hf O O Hf Hf Hf Hf O O O O Hf O O O O O O O O Ca Sm O O Ca O O Ca Ca Sm Sm O Sm O", "tags": "000101011001010100111011011100010111100000010000100101010111101011000101121212111112222212121112122222221121222112121211212212111121221211222111111111111111111111", "positions_angstrom": [[7.743, 0.365, 5.562], [9.655, 6.299, 8.181], [7.18, 1.645, 6.438], [8.452, 6.844, 11.05], [1.966, 5.513, 5.764], [2.884, 3.776, 9.818], [10.245, 7.582, 7.396], [2.785, 9.458, 10.25], [2.03, 0.346, 10.863], [6.762, 8.245, 5.368], [7.498, 1.3, 8.015], [10.095, 10.126, 10.189], [8.402, 5.485, 7.531], [5.524, 9.405, 13.43], [0.429, 5.288, 8.103], [9.683, 1.909, 12.463], [3.124, 0.401, 6.789], [3.268, 7.054, 7.527], [1.555, 8.229, 12.384], [3.639, 3.56, 11.269], [6.883, 6.428, 11.045], [9.973, 4.476, 5.811], [5.275, 6.279, 11.073], [4.887, 4.73, 11.345], [5.882, 6.712, 7.355], [2.735, 8.337, 15.757], [7.123, 10.266, 10.142], [8.804, 0.5, 12.306], [1.796, 0.036, 7.659], [5.55, 1.588, 6.238], [4.544, 6.226, 8.113], [1.964, 8.147, 10.825], [3.195, 3.532, 8.205], [9.146, 6.794, 9.61], [8.996, 4.766, 13.156], [4.053, 7.864, 14.786], [10.204, 4.653, 14.192], [1.057, 1.199, 8.553], [6.973, 10.341, 8.564], [4.412, 6.795, 5.229], [4.245, 4.676, 7.731], [9.366, 8.758, 5.377], [4.045, 2.17, 8.314], [4.582, 2.248, 11.482], [7.913, 9.271, 5.957], [8.308, 4.665, 6.133], [7.144, 5.593, 5.33], [2.264, 9.379, 8.704], [0.062, 2.038, 11.064], [2.872, 6.86, 5.949], [5.365, 10.351, 8.206], [4.646, 6.647, 9.656], [7.734, 9.245, 7.606], [4.291, 9.596, 10.735], [6.051, 6.814, 5.744], [9.286, 5.782, 11.934], [7.751, 3.126, 6.107], [9.507, 9.667, 11.637], [8.689, 3.221, 12.54], [0.321, 9.307, 12.589], [1.973, 6.96, 16.101], [1.903, 3.441, 7.193], [8.584, 8.351, 11.64], [0.908, 4.65, 6.67], [2.704, 3.819, 12.559], [4.321, 8.379, 13.225], [0.64, 10.018, 6.688], [0.274, 8.526, 6.196], [4.538, 0.976, 7.356], [0.667, 0.866, 10.108], [1.712, 7.989, 5.559], [7.583, 5.175, 13.81], [6.036, 5.647, 18.06], [2.197, 5.718, 21.95], [10.168, 2.343, 19.641], [10.17, 2.222, 21.744], [7.004, 7.603, 16.329], [2.198, 9.218, 21.953], [4.677, 2.039, 19.623], [4.793, 5.822, 19.61], [7.644, 3.554, 16.493], [9.919, 5.729, 19.61], [0.909, 7.376, 20.094], [3.664, 9.217, 23.35], [6.328, 0.474, 22.248], [7.443, 2.225, 21.951], [4.915, 5.723, 21.766], [6.328, 7.472, 22.249], [0.476, 2.423, 17.813], [4.958, 0.471, 23.723], [1.06, 9.022, 18.12], [7.774, 3.974, 23.767], [10.245, 9.106, 19.578], [5.808, 3.952, 20.056], [0.914, 3.97, 20.041], [7.44, 9.224, 21.954], [2.002, 9.703, 15.36], [3.663, 2.216, 23.35], [8.92, 2.222, 23.331], [10.212, 7.472, 23.698], [7.772, 0.475, 23.766], [10.169, 5.721, 21.743], [3.662, 5.717, 23.348], [4.915, 9.222, 21.767], [5.995, 9.222, 18.134], [5.813, 2.108, 15.678], [2.515, 7.466, 23.767], [8.605, 9.472, 18.418], [2.516, 3.967, 23.766], [4.959, 7.468, 23.724], [1.084, 0.467, 22.231], [6.218, 1.636, 13.814], [2.082, 7.263, 18.25], [1.083, 3.967, 22.229], [3.558, 8.636, 17.178], [2.515, 0.467, 23.771], [7.378, 3.879, 18.499], [8.92, 5.721, 23.331], [1.862, 3.986, 17.901], [3.21, 2.687, 18.549], [10.214, 3.969, 23.699], [8.906, 7.473, 19.797], [10.211, 0.472, 23.699], [4.959, 3.971, 23.725], [4.346, 0.809, 15.965], [4.916, 2.224, 21.768], [6.134, 0.452, 20.107], [7.083, 0.491, 16.292], [4.717, 9.204, 19.678], [6.138, 7.429, 20.046], [2.198, 2.216, 21.953], [7.426, 7.502, 18.337], [1.083, 7.468, 22.229], [8.919, 9.222, 23.331], [7.245, 0.44, 18.251], [7.442, 5.722, 21.952], [0.692, 5.729, 18.061], [8.429, 1.945, 18.733], [7.773, 7.472, 23.765], [6.328, 3.973, 22.249], [10.168, 9.222, 21.744], [3.603, 0.281, 19.432], [0.459, 0.493, 20.078], [8.822, 4.023, 19.927], [2.881, 9.1, 12.937], [3.581, 7.57, 19.694], [1.743, 3.804, 15.961], [5.933, 2.22, 18.058], [6.111, 3.613, 12.943], [1.877, 5.073, 14.205], [3.26, 5.44, 18.416], [0.096, 1.796, 13.779], [2.037, 0.657, 13.627], [1.465, 6.883, 13.164], [4.637, 7.093, 12.318], [2.445, 0.4, 17.412], [9.996, 2.956, 15.737], [5.784, 0.382, 11.729], [6.705, 5.447, 15.772], [5.252, 3.988, 15.092], [5.63, 9.348, 15.859], [8.455, 5.697, 18.06]]}, "structure_after_r2SCAN": {"cell_angstrom": [10.5, 10.5, 29.0], "elements": "O Si Si Si O O O Si O O O O O O O Si O O Si Si O O Si O O Si O O Si O Si O Si O Si O O O Si O O O O O Si Si O O O Si O O O O Si O O Si O O O O O Si O Si O Si Si Si O O O O Hf O O O Hf Hf O Hf O Hf Hf O O Hf O O O O Hf O O O O Hf Hf O O O Hf O O Hf O O O O Hf O Hf Hf O O Hf Hf Hf O O O O O O O O O Hf O O Hf Hf Hf Hf O O O O Hf O O O O O O O O Ca Sm O O Ca O O Ca Ca Sm Sm O Sm O", "tags": "000101011001010100111011011100010111100000010000100101010111101011000101121212111112222212121112122222221121222112121211212212111121221211222111111111111111111111", "positions_angstrom": [[7.743, 0.365, 5.562], [9.655, 6.299, 8.181], [7.18, 1.645, 6.438], [8.414, 6.701, 11.048], [1.966, 5.513, 5.764], [2.799, 3.743, 9.802], [10.245, 7.582, 7.396], [2.725, 9.327, 10.255], [1.962, 0.197, 10.89], [6.762, 8.245, 5.368], [7.498, 1.3, 8.015], [10.057, 10.018, 10.127], [8.402, 5.485, 7.531], [5.427, 9.101, 13.415], [0.429, 5.288, 8.103], [9.64, 1.755, 12.391], [3.124, 0.401, 6.789], [3.268, 7.054, 7.527], [1.425, 8.008, 12.278], [3.587, 3.48, 11.209], [6.85, 6.348, 10.926], [9.973, 4.476, 5.811], [5.275, 6.064, 11.018], [4.96, 4.487, 11.195], [5.882, 6.712, 7.355], [2.669, 7.918, 15.716], [7.153, 10.217, 10.13], [8.778, 0.344, 12.283], [1.796, 0.036, 7.659], [5.55, 1.588, 6.238], [4.544, 6.226, 8.113], [1.854, 7.999, 10.728], [3.195, 3.532, 8.205], [9.213, 6.694, 9.662], [8.637, 4.501, 13.104], [3.925, 7.488, 14.684], [9.646, 4.446, 14.394], [1.057, 1.199, 8.553], [6.973, 10.341, 8.564], [4.412, 6.795, 5.229], [4.245, 4.676, 7.731], [9.366, 8.758, 5.377], [4.045, 2.17, 8.314], [4.333, 2.074, 11.521], [7.913, 9.271, 5.957], [8.308, 4.665, 6.133], [7.144, 5.593, 5.33], [2.264, 9.379, 8.704], [0.024, 1.924, 11.017], [2.872, 6.86, 5.949], [5.365, 10.351, 8.206], [4.591, 6.559, 9.667], [7.734, 9.245, 7.606], [4.221, 9.388, 10.773], [6.051, 6.814, 5.744], [9.108, 5.603, 12.013], [7.751, 3.126, 6.107], [9.448, 9.536, 11.56], [8.616, 3.002, 12.435], [0.268, 9.17, 12.524], [1.872, 6.538, 16.012], [1.903, 3.441, 7.193], [8.539, 8.214, 11.629], [0.908, 4.65, 6.67], [2.827, 3.899, 12.592], [4.228, 8.083, 13.155], [0.64, 10.018, 6.688], [0.274, 8.526, 6.196], [4.538, 0.976, 7.356], [0.643, 0.757, 10.078], [1.712, 7.989, 5.559], [7.134, 4.828, 13.58], [6.151, 5.104, 18.143], [2.229, 5.11, 21.965], [10.263, 1.734, 19.642], [10.202, 1.615, 21.758], [7.171, 7.099, 16.416], [2.23, 8.611, 21.968], [4.722, 1.455, 19.643], [4.84, 5.244, 19.604], [7.804, 2.864, 16.596], [10.002, 5.127, 19.602], [0.975, 6.774, 20.093], [3.695, 8.61, 23.365], [6.36, -0.133, 22.263], [7.475, 1.618, 21.966], [4.947, 5.116, 21.781], [6.36, 6.864, 22.264], [0.567, 1.827, 17.806], [4.99, -0.136, 23.738], [1.087, 8.446, 18.13], [7.805, 3.367, 23.782], [10.3, 8.512, 19.597], [5.85, 3.363, 20.086], [0.979, 3.387, 20.04], [7.472, 8.616, 21.968], [1.961, 9.319, 15.393], [3.695, 1.609, 23.365], [8.952, 1.615, 23.346], [10.244, 6.865, 23.713], [7.804, -0.132, 23.781], [10.2, 5.114, 21.758], [3.694, 5.11, 23.363], [4.947, 8.615, 21.782], [6.044, 8.635, 18.169], [5.901, 1.633, 15.809], [2.547, 6.859, 23.782], [8.653, 8.887, 18.488], [2.547, 3.36, 23.781], [4.99, 6.861, 23.738], [1.115, -0.14, 22.246], [6.062, 1.427, 13.867], [2.132, 6.706, 18.219], [1.115, 3.36, 22.243], [3.539, 8.09, 17.126], [2.547, -0.141, 23.786], [7.444, 3.274, 18.568], [8.952, 5.114, 23.346], [1.932, 3.428, 17.85], [3.287, 2.135, 18.541], [10.245, 3.362, 23.714], [8.973, 6.855, 19.825], [10.242, -0.136, 23.714], [4.99, 3.363, 23.739], [4.448, 0.31, 16.139], [4.948, 1.617, 21.782], [6.173, -0.145, 20.134], [7.183, -0.032, 16.317], [4.766, 8.633, 19.705], [6.168, 6.859, 20.1], [2.23, 1.608, 21.967], [7.483, 6.937, 18.407], [1.114, 6.861, 22.243], [8.951, 8.614, 23.346], [7.304, -0.151, 18.273], [7.474, 5.115, 21.966], [0.764, 5.155, 18.039], [8.506, 1.309, 18.835], [7.805, 6.864, 23.78], [6.36, 3.366, 22.264], [10.2, 8.614, 21.758], [3.65, -0.292, 19.454], [0.543, -0.11, 20.101], [8.9, 3.428, 19.948], [2.771, 8.782, 12.9], [3.636, 7.002, 19.647], [1.651, 3.365, 15.917], [6.027, 1.64, 18.137], [5.323, 3.453, 13.318], [1.488, 4.864, 14.205], [3.324, 4.885, 18.371], [0.09, 1.663, 13.693], [1.856, 0.253, 13.609], [1.16, 6.672, 13.029], [4.576, 6.786, 12.285], [2.476, -0.091, 17.456], [9.972, 2.458, 15.765], [5.736, 0.264, 11.764], [7.142, 4.929, 15.827], [5.352, 3.554, 15.552], [5.654, 8.809, 15.831], [8.546, 5.092, 18.043]]}, "notes_on_the_results": {"known_limit": "Where our DFT code holds a lanthanide's 4f shell in the core, it uses pslibrary's PAW files with an added f projector. That projector was set by agreement with VASP, so a repeat in VASP isn't wholly independent. "}, "run_times": ["melt and quench of 2 cells with the learned potential PET-MAD, 64 runs (162 atoms): 2,143 to 5,808 s each on 4 vCPUs (AMD EPYC, Intel Xeon).", "r²SCAN relaxation in our DFT code, 128 runs (162 atoms): 126 to 911 s each on 16 vCPUs (AMD EPYC, Intel Xeon).", "HSE06 single point in our DFT code, 4 runs (162 atoms): 661 to 1,191 s each on 16 vCPUs (AMD EPYC, Intel Xeon)."]}